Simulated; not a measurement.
{"material": "AlN with Y on 25% of the cation sites, stress-free", "wanted": "its permittivity, stiffness and piezoelectric constants", "series": ["AlN with 12 X on cation sites, in a cell of 48 formula units, stress-free: the element X changes", "AlN with n Y on cation sites, in a cell of 48 formula units, stress-free: the number n changes", "AlN with 12 Y on cation sites, in a cell of 48 formula units, stress-free: the dopants' arrangement changes"], "method": "Plane-wave PAW DFT in our DFT code, at 0 K, in a neutral periodic cell of 48 formula units, Al36Y12N48, with a smooth cutoff centred at 570 eV (510 in HSE06). Structures were searched with the learned potential PET-MAD, and relaxed on the forces of r²SCAN+rVV10. The cations are in one fixed quasi-random arrangement. The cell's a and c are relaxed, and it keeps its hexagonal shape. Values in r²SCAN, PBEsol, LDA and HSE06 are each relaxed again in that functional, on its own lattice. Gaps are between the last filled and the first empty level on four k-points that include Γ, after a search for lower electronic states. Optical permittivities and Born charges are by perturbation theory, on k-points that our DFT code refines. The ions' harmonic response, the stiffness and the Berry phases are by finite differences on the k-point (¼, ¼, ¼), and in HSE06 on those four points.", "definitions": "Permittivities are relative and at fixed strain, stiffnesses are at fixed field, and piezoelectric constants are the proper ones. All are those of one domain, with no part from moving walls, hopping defects or a change of phase. Axis 3 is c, from a cation to the anion that it bonds along c, and the tensors are averaged about it. d33f = e33/C33 and e31f = e31 − e33·C13/C33 are a clamped film's, kt² = e33²/(e33² + ε₀·ε33·C33), and the sound speed is the longitudinal one at open circuit. The effective polar frequency is that at which one vibration with all the Born charges' strength would give the ions' part of the permittivity. The shifts are means along axis 3, for a field or a strain along it, and linearity is tested only there. Coordinations are Hoppe's effective ones.", "known_errors": ["Mean errors of r²SCAN+rVV10 against measurements at room temperature, with marks that were set beforehand: undoped wurtzites' stiffness, 5% on 15 values (mark 10%); undoped wurtzites' piezoelectric constants, 17% on 6 values (mark 20%); undoped wurtzites' static permittivity, 8% on 5 values (mark 15%); AlScN's stiffness, 5% on 14 values (mark 10%) and 8% on 6 changes with doping (mark 50%); AlScN's piezoelectric constants e, 10% on 11 values (mark 20%) and 22% on 2 changes with doping (mark 50%); AlScN's piezoelectric constants d, 13% on 7 values (mark 30%); d33 in wurtzite alloys other than AlScN, 57% on 4 values (mark 30%), which misses; their gain in d33, 37% on 6 changes with doping (mark 50%); AlN alloys' coupling, 36% on 7 values (mark 30%) and 65% on 2 changes with doping (mark 50%), which misses; AlN alloys' sound speed, 6% on 5 values (mark 7%) and 20% on 3 changes with doping (mark 50%); AlN alloys' static permittivity, 19% on 8 values (mark 20%); wurtzites' optical permittivity, 12% on 11 values (mark 10%) and 37% on 5 changes with doping (mark 50%), which misses.", "For AlN and its alloys alone, the sizes were off by these amounts: static permittivity −35 to +15% (9 values); constants e −13 to +24% (14 values); constants d −22 to +28% (9 values); coupling −4 to +94% (7 values); stiffness −16 to +14% (19 values); optical permittivity −6 to −3% (3 values).", "Most alloys' measured values are films' or resonators', and laboratories differ by up to about half, so that error may not all be the method's. Strained films, GaN's piezoelectric constants and hosts other than AlN, GaN and ZnO weren't checked against measurements.", "Against denser k-meshes, in three alloys, the semilocal permittivities, stiffnesses and e33 moved by 0.2% at most, and the shears' e by under 2%.", "In 8 polar cells VASP, along our DFT code's patterns of shifts, differed on average by 12.6% in the ions' part of ε33, 1.2% in e33 and 0.3% in C33.", "In 12 nitride alloys, the standard deviation between two or three quasi-random arrangements was 0 to 8% in e33, 1 to 12% in d33f and 0 to 5% in ε33."], "phases": {"wurtzite": {"static_permittivity_33": {"r²SCAN+rVV10": 12.49, "r²SCAN": 12.56, "PBEsol": 13.34, "LDA": 13.04, "HSE06": 12.49}, "static_permittivity_11": {"r²SCAN+rVV10": 9.84, "r²SCAN": 9.86, "PBEsol": 10.37, "LDA": 10.18, "HSE06": 9.64}, "optical_permittivity_33": {"r²SCAN+rVV10": 5.05, "r²SCAN": 5.03, "PBEsol": 5.54, "LDA": 5.46, "HSE06": 4.85}, "optical_permittivity_11": {"r²SCAN+rVV10": 4.96, "r²SCAN": 4.94, "PBEsol": 5.42, "LDA": 5.36, "HSE06": 4.75}, "e33_C_per_m2": {"r²SCAN+rVV10": 1.92, "r²SCAN": 1.86, "PBEsol": 2.05, "LDA": 2.13, "HSE06": 1.94}, "e31_C_per_m2": {"r²SCAN+rVV10": -0.77, "r²SCAN": -0.75, "PBEsol": -0.79, "LDA": -0.83, "HSE06": -0.77}, "e15_C_per_m2": {"r²SCAN+rVV10": -0.42, "r²SCAN": -0.4, "PBEsol": -0.42, "LDA": -0.45, "HSE06": -0.4}, "d33_pm_per_V": {"r²SCAN+rVV10": 12.0, "r²SCAN": 11.6, "PBEsol": 14.7, "LDA": 14.7, "HSE06": 12.4}, "d31_pm_per_V": {"r²SCAN+rVV10": -5.2, "r²SCAN": -5.0, "PBEsol": -6.2, "LDA": -6.3, "HSE06": -5.3}, "d15_pm_per_V": {"r²SCAN+rVV10": -4.9, "r²SCAN": -4.6, "PBEsol": -5.2, "LDA": -5.3, "HSE06": -4.5}, "d33f_pm_per_V": {"r²SCAN+rVV10": 7.3, "r²SCAN": 7.11, "PBEsol": 8.56, "LDA": 8.47, "HSE06": 7.49}, "e31f_C_per_m2": {"r²SCAN+rVV10": -1.64, "r²SCAN": -1.58, "PBEsol": -1.8, "LDA": -1.88, "HSE06": -1.66}, "thickness_coupling_kt2_percent": {"r²SCAN+rVV10": 11.2, "r²SCAN": 10.7, "PBEsol": 13.0, "LDA": 13.5, "HSE06": 11.6}, "C33_GPa": {"r²SCAN+rVV10": 263, "r²SCAN": 262, "PBEsol": 240, "LDA": 251, "HSE06": 260}, "C11_GPa": {"r²SCAN+rVV10": 286, "r²SCAN": 286, "PBEsol": 271, "LDA": 283, "HSE06": 288}, "C12_GPa": {"r²SCAN+rVV10": 135, "r²SCAN": 132, "PBEsol": 132, "LDA": 139, "HSE06": 134}, "C13_GPa": {"r²SCAN+rVV10": 119, "r²SCAN": 117, "PBEsol": 117, "LDA": 124, "HSE06": 119}, "C44_GPa": {"r²SCAN+rVV10": 86, "r²SCAN": 87, "PBEsol": 81, "LDA": 83, "HSE06": 89}, "sound_speed_along_c_km_per_s": {"r²SCAN+rVV10": 8.69, "r²SCAN": 8.67, "PBEsol": 8.39, "LDA": 8.51, "HSE06": 8.65}, "gap_eV": {"r²SCAN+rVV10": 3.36, "r²SCAN": 3.4, "PBEsol": 2.89, "LDA": 2.87, "HSE06": 4.17}, "lattice_constants_A": {"r²SCAN+rVV10": [3.283, 5.119], "r²SCAN": [3.288, 5.13], "PBEsol": [3.289, 5.11], "LDA": [3.263, 5.068], "HSE06": [3.285, 5.112]}, "what_explains_them_in_r²SCAN+rVV10": {"c_over_a": 1.559, "mean_u": 0.3901, "least_and_most_buckling_of_a_column_A": [0.17, 0.71], "volume_per_cation_site_A3": 23.9, "density_g_per_cm3": 3.924, "by_element": {"Al": {"coordination": 3.9, "bond_A": 1.914, "bader_charge_e": 2.49, "born_charge_11_33_e": [2.6, 2.7], "shift_against_N_pm_per_MV_per_cm": 0.27, "shift_against_N_pm_per_percent_of_strain": 0.87}, "Y": {"coordination": 4.1, "bond_A": 2.224, "bader_charge_e": 1.97, "born_charge_11_33_e": [3.2, 3.39], "shift_against_N_pm_per_MV_per_cm": 0.51, "shift_against_N_pm_per_percent_of_strain": 2.24}, "N": {"coordination": 3.5, "bond_A": 1.943, "bader_charge_e": -2.36, "born_charge_11_33_e": [-2.75, -2.87]}}, "largest_shear_stress_that_the_held_shape_leaves_GPa": 1.9, "effective_polar_frequency_11_33_per_cm": [567, 478], "ions'_part_of_the_permittivity_33": {"linear": 7.44, "between fields of ±1 MV/cm": 7.42}, "with_the_ions_clamped": {"e33_C_per_m2": -0.5, "C33_GPa": 382}, "ions'_part_of_e33_C_per_m2": {"linear": 2.42, "between strains of ±0.5%": 2.42}}}}, "changes": {"from": "AlN, stress-free", "the wurtzite phase's static permittivity along c": {"r²SCAN+rVV10": 3.34, "r²SCAN": 3.39, "PBEsol": 3.55, "LDA": 3.51, "HSE06": 3.34, "methods_agree_on_the_sign": "yes"}, "the wurtzite phase's e33, in C/m²": {"r²SCAN+rVV10": 0.41, "r²SCAN": 0.4, "PBEsol": 0.46, "LDA": 0.49, "HSE06": 0.41, "methods_agree_on_the_sign": "yes"}, "the wurtzite phase's d33 with its plane clamped, in pm/V": {"r²SCAN+rVV10": 3.38, "r²SCAN": 3.3, "PBEsol": 4.08, "LDA": 4.04, "HSE06": 3.47, "methods_agree_on_the_sign": "yes"}, "the wurtzite phase's thickness coupling kt², in %": {"r²SCAN+rVV10": 4.4, "r²SCAN": 4.3, "PBEsol": 5.4, "LDA": 5.6, "HSE06": 4.5, "methods_agree_on_the_sign": "yes"}, "the wurtzite phase's C33, in GPa": {"r²SCAN+rVV10": -121, "r²SCAN": -122, "PBEsol": -114, "LDA": -120, "HSE06": -121, "methods_agree_on_the_sign": "yes"}}, "r²SCAN+rVV10_structure_of_the_wurtzite_phase": {"cell_A": [[9.85, 0.0, 0.0], [0.0, 11.374, 0.0], [0.0, 0.0, 10.239]], "fractional_positions": {"Al": "0.0004 0.0070 0.9970; 0.1580 0.2532 0.0035; 0.9958 0.1612 0.2495; 0.1600 0.4115 0.2433; 0.9893 0.0030 0.5029; 0.1420 0.2563 0.4985; 0.9898 0.1709 0.7504; 0.1508 0.4158 0.7534; 0.9987 0.4990 0.9943; 0.0045 0.6747 0.2563; 0.1512 0.9237 0.2642; 0.9894 0.4974 0.5058; 0.1486 0.7561 0.5072; 0.9839 0.6625 0.7430; 0.1530 0.9201 0.7457; 0.3251 0.1774 0.2705; 0.5075 0.4060 0.2662; 0.5132 0.2463 0.4919; 0.3320 0.4943 0.0086; 0.5036 0.7479 0.9956; 0.5133 0.9246 0.2644; 0.5171 0.7509 0.5097; 0.5110 0.9090 0.7429; 0.8373 0.2462 0.9948; 0.6747 0.1568 0.2661; 0.6806 0.9951 0.5052; 0.8333 0.2496 0.5079; 0.6782 0.1618 0.7415; 0.8404 0.4171 0.7530; 0.6653 0.5030 0.9962; 0.8374 0.7459 0.9936; 0.8432 0.9197 0.2551; 0.6823 0.5032 0.5102; 0.8341 0.7506 0.5046; 0.6825 0.6718 0.7534; 0.8452 0.9135 0.7455", "Y": "0.1390 0.7525 0.9932; 0.3338 0.9965 0.0119; 0.5097 0.2595 0.0164; 0.3337 0.9922 0.4834; 0.3215 0.1647 0.7343; 0.5092 0.4146 0.7338; 0.3336 0.6740 0.2396; 0.3200 0.4925 0.4809; 0.3308 0.6746 0.7419; 0.6798 0.9912 0.9919; 0.8439 0.4108 0.2423; 0.6721 0.6733 0.2388", "N": "0.0004 0.0042 0.1887; 0.1563 0.2477 0.1934; 0.9906 0.1633 0.4384; 0.1255 0.4080 0.4248; 0.9962 0.0096 0.6885; 0.1314 0.2626 0.6834; 0.9986 0.1695 0.9399; 0.1619 0.4165 0.9449; 0.0260 0.5212 0.1776; 0.1507 0.7701 0.2084; 0.9942 0.6620 0.4449; 0.1337 0.9115 0.4456; 0.9972 0.5009 0.6923; 0.1323 0.7599 0.6966; 0.9689 0.6467 0.9237; 0.1504 0.9345 0.9276; 0.3308 0.0068 0.2423; 0.5043 0.2397 0.2362; 0.3222 0.1962 0.4579; 0.5283 0.4124 0.4548; 0.3330 0.9695 0.7017; 0.5214 0.2293 0.6760; 0.3194 0.1817 0.9516; 0.4984 0.4390 0.9455; 0.3367 0.4703 0.2074; 0.5023 0.7838 0.1755; 0.3320 0.6944 0.4723; 0.5328 0.9054 0.4454; 0.3071 0.4875 0.6921; 0.5308 0.7514 0.6908; 0.3401 0.6584 0.9761; 0.5022 0.8959 0.9224; 0.6742 0.9995 0.2119; 0.8303 0.2250 0.1825; 0.6780 0.1591 0.4506; 0.8316 0.4131 0.4597; 0.6787 0.9955 0.6967; 0.8327 0.2532 0.6935; 0.6849 0.1738 0.9239; 0.8337 0.4127 0.9506; 0.6482 0.4862 0.1806; 0.8596 0.7637 0.1804; 0.6737 0.6631 0.4551; 0.8372 0.9129 0.4437; 0.6969 0.5147 0.6963; 0.8351 0.7545 0.6890; 0.6706 0.6684 0.9507; 0.8648 0.9012 0.9304"}}, "run_times": ["one phase's search with PET-MAD, and its r²SCAN+rVV10 relaxations in our DFT code (96 atoms): 175 s on 4 vCPUs (AMD EPYC).", "one phase's search with PET-MAD, and its r²SCAN+rVV10 relaxations in our DFT code (96 atoms): 133 s on 8 vCPUs (AMD EPYC).", "r²SCAN+rVV10 relaxations and responses to fields and strains, for 1 phase, in our DFT code (96 atoms): 835 s on 8 vCPUs (AMD EPYC).", "the phases relaxed again in r²SCAN, in our DFT code, with steps from PET-MAD (96 atoms): 47 s on 4 vCPUs (AMD EPYC).", "r²SCAN relaxations and responses to fields and strains, for 1 phase, in our DFT code (96 atoms): 582 s on 8 vCPUs (AMD EPYC).", "the phases relaxed again in PBEsol, in our DFT code, with steps from PET-MAD (96 atoms): 45 s on 4 vCPUs (AMD EPYC).", "PBEsol relaxations and responses to fields and strains, for 1 phase, in our DFT code (96 atoms): 424 s on 8 vCPUs (AMD EPYC).", "the phases relaxed again in LDA, in our DFT code, with steps from PET-MAD (96 atoms): 42 s on 4 vCPUs (AMD EPYC).", "LDA relaxations and responses to fields and strains, for 1 phase, in our DFT code (96 atoms): 319 s on 8 vCPUs (AMD EPYC).", "HSE06 relaxations and responses to fields and strains, for 1 phase, in our DFT code (96 atoms): 149 s on one H200."]}